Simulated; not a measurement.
{"formula": "ZnO", "crystal": "ZnO", "space_group": "P6_3mc", "property": "how much a point defect lowers the lattice thermal conductivity", "of": {"defect": "Na on Zn's site", "site": "2b (0.3333, 0.6667, -0.0003)", "charge": -1, "unpaired_electrons": 0, "guest's_distance_from_that_site_in_r²SCAN_Å": 0.0, "masses_amu": {"Na": 23.0, "Zn": 65.4}, "1e20_per_cm3_as_percent_of_the_atoms": 0.12}, "series": ["Defects on Zn's site in ZnO, at a charge of −1, as scatterers of heat", "Na on Zn's site in ZnO, at each charge, as a scatterer of heat", "Na on Zn's site in different crystals, at a charge of −1, as a scatterer of heat"], "method": {"programs": "VASP 6.6.1 for the forces, phono3py 4.13 for three-phonon scattering and the Boltzmann equation, FourPhonon 1.3 for four-phonon scattering, and our own scripts for the sum over the three lowest branches, isotope scattering (by Tamura's formula), relaxations, force constants and T-matrix", "steps": ["The defect's spin and starting structure were taken from a separate search of ours in VASP, among several structures.", "It was relaxed in r²SCAN in supercells of 72 and 192 sites, and from r²SCAN's structure in HSE06 and in PBEsol in 72, each at that method's own lattice constants, in a uniform background charge. Since one k-point can distort a defect in the small supercell, r²SCAN relaxed it there with 3 symmetric ones, and the force that one alone then leaves was taken out of the other two methods' relaxations. Its distances and stretching constants are given for the large supercell in r²SCAN, and for the small one in the other two.", "In each of those, force constants were calculated for the guest and its first neighbours, and for any far-moved or spin-bearing atoms and their neighbours, by moves of ±0.02 Å, with symmetry used for equivalent atoms. In r²SCAN's small supercell that was done for the nearest 18 atoms, out to about the second neighbours, and every method takes the outer ones' part from there. HSE06 and PBEsol take the change from the small supercell to the large one from r²SCAN. Further out, to about 9 Å, the change in the force constants comes from the defect's strain and the pure crystal's third-order constants.", "Each phonon's rate of scattering is the T-matrix's, which holds to all orders for one defect in an endless crystal (after Mingo and others, 2010). It's averaged over the defect's orientations, multiplied by the concentration, and added to the phonon's other rates. A rate that is given for a frequency is a weighted mean over the phonons within about 12% of it, each scaled to it as the fourth power (or within about 20% and as the square, for the pure crystal's). So near a sharp resonance it can be far from the rate at that very frequency. Mass and bonds interfere, so their separate parts don't add up to the whole. A resonance here is a frequency at which one scattering channel's phase shift rises through an odd multiple of π/2, where that channel scatters as strongly as it can. It may be sharp or very broad, and is counted only if the shift goes on by at least 0.1π before it falls back. The shifts are found with the crystal's spectrum smoothed over about 0.2% of its highest frequency, so a resonance that needs a sharper feature of that spectrum, such as a flat band's edge, isn't counted. In 200 tests on coarser grids of frequencies and wavevectors, 96% gave the same result within 3%. In the others the lowest resonance moved by up to 60%, or was found on only one grid.", "The pure crystal was relaxed in each method, at 0 K and with no thermal expansion. HSE06's was relaxed in r²SCAN with the hybrid's change in the forces and stress added, as found in a supercell of 72 atoms.", "Its harmonic force constants come from moving each atom by ±0.02 Å, in r²SCAN in a supercell of 192 atoms. HSE06's and PBEsol's are those, plus the method's own difference from r²SCAN in 72 atoms. Each supercell has one k-point, away from Γ, and a cutoff of 420 eV. The dipoles' long-range part has VASP's Born charges in PBEsol, and the electronic permittivity in r²SCAN from our DFT code. It's multiplied by 1.09 in HSE06 and 0.88 in PBEsol, as fitted to their distant force constants.", "Its third- and fourth-order constants were fitted to the forces in small, randomly shaken supercells, in r²SCAN and in PBEsol. HSE06 has no fit of its own. It takes r²SCAN's, with the third order multiplied by 0.94, the ratio of the two methods' cubic forces in one shaken supercell.", "The conductivity is the lattice's alone, with three-phonon, four-phonon and natural isotope scattering, and is a mean over directions unless one is named. Relaxation times were summed over a mesh of 10,625 wavevectors, except in the three lowest branches, which our own script summed over 6,000 distinct ones that crowd towards Γ. There the three- and four-phonon rates are interpolated, with the three-phonon ones near Γ calculated on meshes two and four times as fine. For longer waves than were calculated, both are taken to fall as the square of the frequency. What the full solution of the Boltzmann equation adds to the relaxation times' result was taken from a mesh of 2,025 wavevectors, and the tunnelling between branches was added."], "known_error": "This method missed our pass mark against measurements at 300 K. For 11 impurities that give few free carriers, r²SCAN's added thermal resistivity is typically off by a factor of 1.6, either way, where the mark was 1.5. The worst three are off by 2.5 to 3, and the conductivity itself typically by 22%. Of 21 pairs of their samples that differ clearly, 15 are in the right order. A twelfth impurity gave no result. No oxide is in that check. It's much worse for dopants that give free carriers. For five in Si, 3C-SiC and GaN, the measured added resistivity is typically four times r²SCAN's, and can be far more, probably because the carriers' own scattering is left out. So these values aren't those of a crystal with that many free carriers. The change in the force constants is cut off beyond the nearest atoms, in every method alike. Against r²SCAN's own forces for a frozen sound wave, on ten dopants, that put the bonds' part of the scattering off by about 10% in the middle of the acoustic band, and by a typical factor of 1.5 (2.7 at worst) at the lowest frequencies tested, either way. Against published calculations of 12 defects, r²SCAN's added resistivity is within 40% for nine. For three shallow dopants it's about two to four times smaller than theirs, which we haven't explained."}, "results": {"r²SCAN": {"mean_conductivity_at_300_K_without_free_carriers_W_per_m_K": {"pure": 45.6, "1e17 per cm³": 45.6, "1e18 per cm³": 45.5, "1e19 per cm³": 44.5, "1e20 per cm³": 37.3, "1e21 per cm³": 17.7}, "defects_per_cm3_that_lower_it_by": {"a tenth": 4.8e+19, "half": 5.6e+20}, "with_1e20_defects_per_cm3": {"fall_at_300_K_percent": 18, "added_thermal_resistivity_at_300_K_m_K_per_kW": 4.9, "conductivity_at_300_K_with_part_of_the_scattering_W_per_m_K": {"the change of mass alone": 41.4, "the change of the bonds alone": 36.2}, "other_conductivities_W_per_m_K": {"across c, at 300 K": {"pure": 44.1, "with_defects": 36.4}, "along c, at 300 K": {"pure": 48.6, "with_defects": 39.1}, "at 200 K": {"pure": 77.9, "with_defects": 57.0}, "at 400 K": {"pure": 31.5, "with_defects": 27.3}, "at 600 K": {"pure": 18.9, "with_defects": 17.2}, "with boundaries that limit free paths to 20 nm, at 300 K": {"pure": 11.0, "with_defects": 10.0}, "with boundaries that limit free paths to 100 nm, at 300 K": {"pure": 22.2, "with_defects": 19.0}, "with boundaries that limit free paths to 1000 nm, at 300 K": {"pure": 36.3, "with_defects": 29.7}}, "below_which_half_of_the_heat_is_carried_by_relaxation_times_at_300_K": {"frequency_THz": {"pure": 2.4}, "free_path_nm": {"pure": 98}}, "mean_scattering_rates_of_phonons_at_300_K_per_ns": {"1.5 THz": {"by_the_defects": 2.0, "by_their_mass_alone": 0.34, "by_their_bonds_alone": 2.1, "in_the_pure_crystal": 14}, "2 THz": {"by_the_defects": 5.8, "by_their_mass_alone": 1.0, "by_their_bonds_alone": 9.1, "in_the_pure_crystal": 22}, "3 THz": {"by_the_defects": 23, "by_their_mass_alone": 9.2, "by_their_bonds_alone": 33, "in_the_pure_crystal": 72}, "4 THz": {"by_the_defects": 24, "by_their_mass_alone": 25, "by_their_bonds_alone": 23, "in_the_pure_crystal": 120}}}, "lowest_resonance": "none up to 5.8 THz, below which over 90% of the pure crystal's heat is carried", "the_guest's_neighbours": [{"to": "3 O", "distance_Å": 2.17, "stretching_constant_eV_per_Å2": 3.8}, {"to": "1 O", "distance_Å": 2.2, "stretching_constant_eV_per_Å2": 3.1}], "Zn's_neighbours_in_the_pure_crystal": [{"to": "3 O", "distance_Å": 1.97, "stretching_constant_eV_per_Å2": 6.0}, {"to": "1 O", "distance_Å": 1.98, "stretching_constant_eV_per_Å2": 5.6}], "principal_stiffnesses_against_moving_that_atom_alone_eV_per_Å2": {"Na": [6.1, 7.1, 7.1], "Zn in the pure crystal": [10.8, 11.5, 11.5]}}, "HSE06": {"mean_conductivity_at_300_K_without_free_carriers_W_per_m_K": {"pure": 51.5, "1e17 per cm³": 51.5, "1e18 per cm³": 51.4, "1e19 per cm³": 50.4, "1e20 per cm³": 42.6, "1e21 per cm³": 20.9}, "defects_per_cm3_that_lower_it_by": {"a tenth": 5e+19, "half": 6.1e+20}, "with_1e20_defects_per_cm3": {"fall_at_300_K_percent": 17, "added_thermal_resistivity_at_300_K_m_K_per_kW": 4.1, "conductivity_at_300_K_with_part_of_the_scattering_W_per_m_K": {"the change of mass alone": 47.0, "the change of the bonds alone": 41.0}, "other_conductivities_W_per_m_K": {"across c, at 300 K": {"pure": 50.4, "with_defects": 41.9}, "along c, at 300 K": {"pure": 53.7, "with_defects": 43.8}, "at 200 K": {"pure": 88.8, "with_defects": 66.1}, "at 400 K": {"pure": 35.4, "with_defects": 30.9}, "at 600 K": {"pure": 21.1, "with_defects": 19.4}, "with boundaries that limit free paths to 20 nm, at 300 K": {"pure": 11.0, "with_defects": 10.0}, "with boundaries that limit free paths to 100 nm, at 300 K": {"pure": 22.6, "with_defects": 19.4}, "with boundaries that limit free paths to 1000 nm, at 300 K": {"pure": 39.1, "with_defects": 32.2}}, "below_which_half_of_the_heat_is_carried_by_relaxation_times_at_300_K": {"frequency_THz": {"pure": 2.3}, "free_path_nm": {"pure": 140}}, "mean_scattering_rates_of_phonons_at_300_K_per_ns": {"1.5 THz": {"by_the_defects": 1.5, "by_their_mass_alone": 0.3, "by_their_bonds_alone": 1.5, "in_the_pure_crystal": 11}, "2 THz": {"by_the_defects": 4.3, "by_their_mass_alone": 0.91, "by_their_bonds_alone": 6.2, "in_the_pure_crystal": 18}, "3 THz": {"by_the_defects": 20, "by_their_mass_alone": 6.6, "by_their_bonds_alone": 38, "in_the_pure_crystal": 66}, "4 THz": {"by_the_defects": 23, "by_their_mass_alone": 22, "by_their_bonds_alone": 26, "in_the_pure_crystal": 130}}}, "lowest_resonance": "none up to 5.7 THz, below which over 90% of the pure crystal's heat is carried", "the_guest's_neighbours": [{"to": "3 O", "distance_Å": 2.17, "stretching_constant_eV_per_Å2": 3.8}, {"to": "1 O", "distance_Å": 2.2, "stretching_constant_eV_per_Å2": 3.1}], "Zn's_neighbours_in_the_pure_crystal": [{"to": "3 O", "distance_Å": 1.98, "stretching_constant_eV_per_Å2": 5.6}, {"to": "1 O", "distance_Å": 1.99, "stretching_constant_eV_per_Å2": 5.2}], "principal_stiffnesses_against_moving_that_atom_alone_eV_per_Å2": {"Na": [5.9, 6.8, 6.8], "Zn in the pure crystal": [10.6, 11.4, 11.4]}}, "PBEsol": {"mean_conductivity_at_300_K_without_free_carriers_W_per_m_K": {"pure": 44.0, "1e17 per cm³": 43.9, "1e18 per cm³": 43.9, "1e19 per cm³": 42.9, "1e20 per cm³": 36.2, "1e21 per cm³": 17.7}, "defects_per_cm3_that_lower_it_by": {"a tenth": 5e+19, "half": 6e+20}, "with_1e20_defects_per_cm3": {"fall_at_300_K_percent": 18, "added_thermal_resistivity_at_300_K_m_K_per_kW": 4.8, "conductivity_at_300_K_with_part_of_the_scattering_W_per_m_K": {"the change of mass alone": 40.0, "the change of the bonds alone": 34.7}, "other_conductivities_W_per_m_K": {"across c, at 300 K": {"pure": 42.8, "with_defects": 35.5}, "along c, at 300 K": {"pure": 46.3, "with_defects": 37.6}, "at 200 K": {"pure": 75.2, "with_defects": 55.8}, "at 400 K": {"pure": 30.4, "with_defects": 26.4}, "at 600 K": {"pure": 17.9, "with_defects": 16.5}, "with boundaries that limit free paths to 20 nm, at 300 K": {"pure": 10.4, "with_defects": 9.44}, "with boundaries that limit free paths to 100 nm, at 300 K": {"pure": 20.8, "with_defects": 17.9}, "with boundaries that limit free paths to 1000 nm, at 300 K": {"pure": 34.5, "with_defects": 28.4}}, "below_which_half_of_the_heat_is_carried_by_relaxation_times_at_300_K": {"frequency_THz": {"pure": 2.2}, "free_path_nm": {"pure": 110}}, "mean_scattering_rates_of_phonons_at_300_K_per_ns": {"1.5 THz": {"by_the_defects": 1.9, "by_their_mass_alone": 0.36, "by_their_bonds_alone": 2.2, "in_the_pure_crystal": 13}, "2 THz": {"by_the_defects": 5.7, "by_their_mass_alone": 1.1, "by_their_bonds_alone": 12, "in_the_pure_crystal": 22}, "3 THz": {"by_the_defects": 22, "by_their_mass_alone": 10, "by_their_bonds_alone": 30, "in_the_pure_crystal": 77}, "4 THz": {"by_the_defects": 24, "by_their_mass_alone": 28, "by_their_bonds_alone": 20, "in_the_pure_crystal": 120}}}, "lowest_resonance": {"frequency_THz": 5.0}, "the_guest's_neighbours": [{"to": "3 O", "distance_Å": 2.16, "stretching_constant_eV_per_Å2": 3.9}, {"to": "1 O", "distance_Å": 2.19, "stretching_constant_eV_per_Å2": 3.3}], "Zn's_neighbours_in_the_pure_crystal": [{"to": "4 O", "distance_Å": 1.97, "stretching_constant_eV_per_Å2": 5.6}], "principal_stiffnesses_against_moving_that_atom_alone_eV_per_Å2": {"Na": [5.9, 6.6, 6.6], "Zn in the pure crystal": [10.4, 10.9, 10.9]}}}, "agreement": "At 300 K, 1e20 of these defects per cm³ lower the mean conductivity by 18% in r²SCAN, 17% in HSE06 and 18% in PBEsol. So the methods agree closely on the added resistivity, whose largest value is 1.20 times the smallest. Beside that of the Zn that it replaces, the guest's mean stiffness is 40% lower in r²SCAN, 42% lower in HSE06 and 41% lower in PBEsol. In every method the change of the bonds alone scatters more than that of mass. The lowest resonance is at 5.0 THz in PBEsol, but r²SCAN and HSE06 have none in the range that was searched.", "structure": {"host": {"cell_in_Å": {"r²SCAN": {"a": 3.241, "c": 5.22}, "HSE06": {"a": 3.255, "c": 5.244}, "PBEsol": {"a": 3.236, "c": 5.225}}, "sites_in_r²SCAN": [["Zn", "2b", 0.3333, 0.6667, -0.0003], ["O", "2b", 0.3333, 0.6667, 0.3793]], "starting_structure": "a measured one from the Crystallography Open Database"}, "the_guest's_place_in_r²SCAN_as_fractions_of_the_cell": [0.333, 0.667, 0.0], "nearby_atoms_in_r²SCAN_in_Å_from_the_guest_with_x_along_a_and_y_in_the_plane_of_a_and_b": [["Na", 0.0, 0.0, 0.0], ["O", -1.78, -1.03, -0.7], ["O", 1.78, -1.03, -0.7], ["O", 0.0, 2.06, -0.7], ["O", 0.0, 0.0, 2.2], ["Zn", 1.62, -0.94, 2.62], ["Zn", 1.63, -0.94, -2.61], ["Zn", 0.0, 1.87, 2.62], ["Zn", 0.0, 1.88, -2.61], ["Zn", -1.62, -0.94, 2.62], ["Zn", -1.63, -0.94, -2.61], ["O", 0.0, 0.0, -3.25], ["Zn", -1.62, 2.82, 0.0], ["Zn", 1.63, -2.81, 0.0], ["Zn", 3.25, -0.01, 0.0], ["Zn", 1.62, 2.82, 0.0], ["Zn", -3.25, -0.01, 0.0], ["Zn", -1.63, -2.81, 0.0]]}, "notes": {"on all the methods": ["These values are for this defect alone, spread at random, with no clusters or precipitates. The higher concentrations may be far more than the crystal can dissolve.", "A charged defect comes with free carriers or with other defects that balance its charge, and their own scattering is left out, as is any heat that carriers conduct. For a shallow dopant, the free carriers can scatter more than the dopant does.", "The charge's pull on the ions is included only within the supercell. In 16 tests in r²SCAN, carrying it on to 11 Å by Coulomb's law typically raised the added resistivity by about 10% (from −4 to +21%), so it's probably a little low here, unless other charges screen that pull. The rates at the lowest frequencies typically rose by half, and at most nearly threefold, while some others fell. In 56 more tests it moved the lowest resonance by over 10% in about a tenth, and at most by a factor of two.", "Spin–orbit coupling is left out.", "In r²SCAN, the added resistivity at 1e20 per cm³ changes by 3.4% without the finest mesh of wavevectors, by relaxation times, and by 6.9% if the second neighbours' own force constants come from the strain alone.", "The pure crystal's own force constants and scattering rates were calculated once beforehand, in 715 core-hours, which the runs below leave out.", "VASP prints its BRMIX warning once in a charged cell's first, rough run, since that starts from neutral atoms' density. That one is harmless."]}, "run_times": ["r²SCAN relaxation in VASP, 4 runs (72 to 192 atoms): 591 to 6,560 s each on 32 vCPUs (AMD EPYC, Intel Xeon).", "r²SCAN relaxation in VASP (72 atoms): 955 s on 16 vCPUs (Intel Xeon).", "r²SCAN force constants in VASP, 2 runs (72 atoms): 2,436 to 3,318 s each on 16 vCPUs (AMD EPYC).", "the change in the force constants, and the supercell's stability, 8 runs: 1 to 3 s each on 4 vCPUs (AMD EPYC, Intel Xeon).", "r²SCAN force constants in VASP, 3 runs (192 atoms): 3,553 to 6,809 s each on 32 vCPUs (AMD EPYC).", "the T-matrix, and the Boltzmann equation in phono3py, 3 runs: 169 to 301 s each on 16 vCPUs (Intel Xeon).", "the scattering's phase shifts, for any resonances, 3 runs: 67 to 98 s each on 16 vCPUs (Intel Xeon).", "HSE06 relaxation in VASP (72 atoms): 717 s on 32 vCPUs (AMD EPYC).", "HSE06 force constants in VASP, 3 runs (72 atoms): 1,458 to 2,694 s each on 32 vCPUs (AMD EPYC).", "PBEsol relaxation in VASP (72 atoms): 201 s on 16 vCPUs (AMD EPYC).", "PBEsol force constants in VASP (72 atoms): 985 s on 16 vCPUs (Intel Xeon)."]}